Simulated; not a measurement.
{"formula": "ScNiPtIn", "space_group": "F-43m", "property": "magnetic ground state among collinear orders", "method": {"name": "r²SCAN", "program": "dft", "known_error": "On metals of V to Ni other than oxides and halides in our tests, it told rightly whether a magnet has a net moment or is an antiferromagnet in 82 of 96, made strong magnets' net moments 14% too large on average, and gave moments to 13 of 22 that have no magnetic order. Its competing phases and elements may have used any of our builds. Put on one zero, their energies agreed within 0.13 meV per atom in nine of ten, but about one magnetic run in fifty ended in another state."}, "notes": ["The moments are spins alone, and a site's is that within a sphere whose radius is about 0.4 of its atom's shortest bond.", "The values with spin–orbit coupling rest on a further run, with no atom moved and the spins started along c. All the others leave it out.", "Plain r²SCAN's moments in the antiferromagnetic metals that we tested were about right where the measured ones are large, but 1 to 2 μB too high where those are about 2 μB or less. Plain r²SCAN also gives moments, small or large, to many metals that have no magnetic order."], "caution": "Some of these results are doubtful; see the notes after them.", "structure": {"cell": {"a": 6.405}, "sites": [["Sc", "4a", 0, 0, 0], ["Ni", "4c", 0.25, 0.25, 0.25], ["Pt", "4d", 0.75, 0.75, 0.75], ["In", "4b", 0.5, 0.5, 0.5]], "relaxed_in": "r²SCAN", "starting_structure": "a calculated one from the Open Quantum Materials Database"}, "values": {"magnetic_order": "antiferromagnetic", "kind_of_order_is_decided_in_this_method": false, "net_moment_μB_per_formula_unit": 0.0, "site_moments_μB": {"Ni": [0.32, -0.32]}, "with_spin_orbit": {"sizes_of_spin_moments_μB": {"Ni": 0.29}}, "without_it_on_the_same_k_points": {"sizes_of_spin_moments_μB": {"Ni": 0.2}}}, "ground_state": {"method": "r²SCAN", "program": "dft", "energy_above_hull_meV_per_atom": 45}, "notes_on_the_results": {"notes": ["The magnetic order is undecided, since the lowest states are too close to rank with confidence. The values are for one of them. Spins are opposed in half of the Ni–Ni pairs at 4.53 Å and in all at 6.41 Å. The spins form alternating (111) layers, 3.7 Å apart. Only some starts reach its moments, and DFT often gives such a metal moments that the real one lacks, so this one's may not be real.", "This is the lowest state found from five collinear starts. With the full k-points, and relaxed only where that promised a gain, this state lies 2.7 meV per Ni below the state without moments. Relaxing this order promised next to no gain, so its structure is the one to which the parallel start relaxed."]}}